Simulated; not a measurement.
{"formula": "Rb2PtCl6", "space_group": "Fm-3m", "property": "point defect", "of": {"defect": "interstitial Rb"}, "method": {"name": "DD-RSH-CAM supercell at one k-point, with the atoms held where r²SCAN+rVV10 left them after a search in PBEsol, and corrected for its size", "program": "VASP 6.6.1, with our DFT code for the band gap and the permittivities, and pydefect 0.10.1 for the correction"}, "notes": ["Charges from +1 to −1 were calculated, in a supercell of 54 atoms whose images lie 12.0 Å apart. There, at one mean-value k-point, away from Γ, VASP relaxed six defect structures with PBEsol, and then, with r²SCAN+rVV10, the best at each charge that the defect held. A relaxation stops, often at its first step in the second functional, once it is predicted to gain under 4 meV more in the first or 8 meV in the second, and that gain is counted. One that runs out of steps may have up to 50 meV left. The size correction (after Kumagai and Oba) uses a static permittivity of 5.4.", "Only its likeliest places were calculated, so a lower one may have been missed. Only the nearest neighbours are listed, so longer bonds may be left out.", "The remaining notes are on the crystal's structure and ground state.", "In our tests on compounds of Rh, Ir, Pd, Pt or Au with oxygen or a halogen, the gap in r²SCAN+rVV10 was typically 30 to 50% narrower than HSE06's, which may itself be too wide.", "With spin–orbit coupling a gap in r²SCAN+rVV10 is usually too narrow, so it needn't be nearer the real one than the gap without."], "structure": {"cell": {"a": 9.824}, "sites": [["Rb", "8c", 0.25, 0.25, 0.25], ["Pt", "4a", 0, 0, 0], ["Cl", "24e", 0.2374, 0, 0]], "relaxed_in": "r²SCAN+rVV10", "starting_structure": "a measured one from the Crystallography Open Database"}, "values": {"host_band_gap_eV": 4.88, "stable_charges": [1, 0], "further_charges_may_be_stable": true, "transition_levels": [{"charges": "+1/0", "above_valence_band_eV": 3.9, "below_conduction_band_eV": 0.98}]}, "ground_state": {"method": "r²SCAN+rVV10", "program": "our DFT code", "energy_above_hull_meV_per_atom": 0, "magnetic_order": "none"}, "notes_on_the_results": {"notes": ["VASP then ran DD-RSH-CAM on two of the defect's structures and on the perfect cell, with the atoms held. Those are the states that were stable in r²SCAN or might become so, and the hybrid hasn't tested any other charge. The valence-band top is the perfect cell's highest level, moved by r²SCAN's step from its k-point to the true top, and the gap of 4.9 eV is DD-RSH-CAM's by our DFT code. These values leave out spin–orbit coupling, which narrows the ground state's gap by 0.14 eV. DD-RSH-CAM's share of exact exchange falls from 100% at short range to 31% at long range, which is the inverse of the crystal's electronic permittivity, and is half way between at 0.4 Å. Where a band edge is made of d levels whose shell isn't full, DD-RSH-CAM's gap can be far too wide: by 1 to 3 eV in the monoxides from MnO to NiO (Liu et al., 2020, J. Phys.: Condens. Matter 32, 015502). In our tests it is 0.7 eV too wide in TiO₂, whose shell is empty, and in LiCoO₂, whose cobalt has no moment, it is 6.5 eV where HSE06 gives 4.2.", "As the Fermi level rises through the gap, the defect's charge goes from +1 to 0. (+1/0) lies 3.90 eV above the valence-band top and 0.98 eV below the conduction-band bottom. No negative state was found to be stable in the gap (but no starting structure put a second electron into the first one's distortion).", "Counting from the valence-band top, the study from r²SCAN+rVV10's energies, in HSE06's gap of 3.2 eV, has (+1/0) at 2.33 eV. That puts (+1/0) 0.82 eV below HSE06's conduction-band bottom. That study's energy at a charge of 0 isn't plain r²SCAN's, whose self-interaction tends to spread a carrier. The trapped electron's energy is taken from its orbital, as calculated in the same structure without that carrier.", "At a charge of +1, it has 6 Cl at 2.82 Å. At a charge of 0, with one unpaired electron and 63% of the atoms' spin on one Pt, it has 6 Cl at 2.75 to 2.82 Å.", "With self-interaction taken out, the study in r²SCAN traps an electron 0.82 eV from the conduction-band bottom, at a charge of 0. Methods can differ by half an eV or more on such a carrier, even on one structure."], "on_the_method": {"known_error": "This sort of defect wasn't checked systematically, but donors' levels deeper than 0.1 eV were 0.4 eV from measured ones on average, and anion vacancies' 0.2 eV."}}, "run_times": {"this_property": ["Our DFT code, r²SCAN DFPT permittivity and Born charges with their ground state (9 atoms, 4×4×4 k-mesh, further k-points of its own for the field's response): 17 s on 4 vCPUs (AMD EPYC).", "Our DFT code, RPA@r²SCAN dielectric matrix at one q-point with its ground state (9 atoms, 4 k-points, 989 empty bands, 150 eV screening cutoff): 12 s on 16 vCPUs (Intel Xeon).", "Our DFT code, DD-RSH-CAM single point (9 atoms, 4×4×4 k-mesh): 26 s on 16 vCPUs (AMD EPYC).", "Our DFT code, r²SCAN single point, 2 runs (9 atoms): 5 s (4×4×4 k-mesh) and 9 s (6×6×6 k-mesh) on 4 vCPUs (AMD EPYC).", "Our DFT code, r²SCAN single point with band energies, 2 runs (9 atoms, 4×4×4 k-mesh): 6 s (bands at 3 k-points) and 9 s (bands at 20 k-points) on 4 vCPUs (AMD EPYC).", "Our DFT code, HSE06 single point (9 atoms, 4×4×4 k-mesh): 18 s on 16 vCPUs (AMD EPYC).", "Our DFT code, r²SCAN single point with band energies (9 atoms, 5×5×5 k-mesh, bands at 4 k-points): 9 s on 4 vCPUs (AMD EPYC).", "Our DFT code, r²SCAN DFPT Γ-point phonons, permittivity and Born charges with their ground state (9 atoms, 4×4×4 k-mesh, further k-points of its own for the field's response): 18 s on 16 vCPUs (AMD EPYC).", "pydefect, finite-size charge corrections, 10 runs: 2 s each on 4 vCPUs, summing to 20 s.", "Its runs, timed or not, include those on the perfect crystal, and the semilocal search for the defect's structures."]}}